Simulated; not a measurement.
{"material": "TiN(001) on HfO₂(001) (tetragonal zirconia structure)", "family": "metal films on oxides and halides", "design": {"metal": "TiN(001)", "substrate": "t-HfO2(001)"}, "interface": "TiN(001) on HfO₂(001) (tetragonal zirconia structure)", "metal_structure": "rock salt", "model": "A clean film on a clean face, at 0 K. It is strained to a common cell with at least six of its atoms to a layer, and never to a smaller one or a multiple of that, even where the two lattices match, so it usually meets the face at many different sites. The work of adhesion is the work to part them, or twice the metal's surface energy if that is less. The contact angle follows from it by the Young–Dupré equation.", "method": "r²SCAN+rVV10 with PAW at 450 eV, in the DFT code. The learned potential PET-MAD searched for the face's reconstruction and the film's placing, and DFT relaxed the lowest that it found, with the ceramic's lower half held and the film's outer layers rigid. There is no dipole correction. Each material's crystal and surface energy, and an insulator's band edges, were calculated once beforehand, and aren't among this design's timed runs.", "check_against_measurements": {"summary": "The work of adhesion was compared with published wetting, mostly read at second hand (Harding 1970, Ogino 1973, Li 1992, Gladkikh 2015, and others). Nearly all is of liquid drops, whose works were divided by 0.78, the median ratio of the liquids' measured tensions to the calculated surface energies. On 46 pairs, changes were 0.73 J/m² off, against 0.84 for predicting none, but changes of substrate alone were no better than predicting none, and Fe, Co and Ni on silica came out about 1 J/m² too low. So the least change is supported only for a change of metal. A single contact angle, fitted to all pairs, does better, at 0.60. Pairs that reacted in the laboratory were left out, though some are allowed here, such as Ti on MgO. The angle was not scored, and the height and the barrier are unchecked. Three pairs that were found later, on Y₂O₃ and BaTiO₃, were missed by 0.4 to 0.6 J/m², and leave those figures nearly as they are. Only 16 of the listed crystals were compared, so the rest are unchecked, as are films of Sb, Bi and compounds.", "properties": {"work of adhesion": {"bar": "missed, with an error in a change of 0.73 J/m² where at most 0.45 was allowed, and 73% of signs right where 80% were needed", "least_change_taken_as_resolved": "0.8 J/m²"}}, "failed": {"a work of adhesion's change between two substrates": "an error in a change of 0.68 J/m², against a bar of 0.45 and 0.60 for predicting no change"}}, "known_limit": "The work to part is the strained film's, while the metal's surface energy is the unstrained one. The contact angle, the cap on the work of adhesion and any interface energy therefore mix the two, and may be biased where the strain changes the film's area by over 5%, as it does in this cell. The size of that bias wasn't calculated.", "warnings": ["The film is perfectly ordered, and none of its elements is let gather at a face. Its contact angle is only formal."], "work_of_adhesion_J_per_m2": 0.88, "work_to_part_J_per_m2": 0.88, "work_to_part_before_sides_relax_J_per_m2": 1.57, "work_to_part_by_PET_MAD_J_per_m2": 0.55, "given_back_as_sides_relax_J_per_m2": {"film": 0.34, "ceramic": 0.35}, "contact_angle_degrees": 120, "metal_surface_energy_J_per_m2": 1.78, "ceramic_surface_energy_mean_of_both_faces_J_per_m2": 1.74, "first_layer_above_highest_ceramic_atom_angstrom": 2.19, "first_layer_to_nearest_ceramic_atom": {"N–O": {"least_angstrom": 2.61, "mean_angstrom": 2.74, "film_atoms": 8, "film_atoms_near_the_least": 7, "near_means_within_angstrom": 0.35}, "N–Hf": {"least_angstrom": 3.15, "mean_angstrom": 3.47, "film_atoms": 8, "film_atoms_near_the_least": 5, "near_means_within_angstrom": 0.35}, "Ti–O": {"least_angstrom": 2.14, "mean_angstrom": 2.66, "film_atoms": 8, "film_atoms_near_the_least": 4, "near_means_within_angstrom": 0.35}, "Ti–Hf": {"least_angstrom": 3.16, "mean_angstrom": 3.52, "film_atoms": 8, "film_atoms_near_the_least": 3, "near_means_within_angstrom": 0.35}}, "in_the_top_angstrom_of_a_cell_of_the_bare_face": "1 O and 1 Hf", "area_angstrom2": 63.7, "film_principal_strains": [-0.0557, -0.0557], "angle_as_laid_between_film_shortest_in_plane_bond_and_face_shortest_repeat_degrees": 26.6, "k_mesh": [3, 3, 1], "electron_barrier_with_HSE06_edges_eV": 1.19, "ceramic_HSE06_gap_on_its_mesh_eV": 6.36, "barrier_range_over_the_middle_atoms_eV": 0.45, "barrier_definition": "The bulk's HSE06 conduction edge, lined up on the electrostatic potential at the slab's middle atoms, less the slab's r²SCAN+rVV10 Fermi level. The range is the span of those atoms' line-ups. That span is between single sites of a thin, relaxed slab, and isn't the mean's error. In 173 test designs the innermost atoms alone moved the mean by at most about 0.25 eV.", "bulk_HSE06_and_r2SCAN_edges_seconds_on_16_CPUs": 11, "structure_relaxed_by_PET_MAD": {"cell_angstrom": [[3.569, 7.137, 0.0], [-7.137, 3.569, 0.0], [0.0, 0.0, 29.641]], "elements": ["O", "O", "O", "O", "O", "Hf", "Hf", "Hf", "Hf", "Hf", "O", "O", "O", "O", "O", "O", "O", "O", "O", "O", "Hf", "Hf", "Hf", "Hf", "Hf", "O", "O", "O", "O", "O", "O", "O", "O", "O", "O", "Hf", "Hf", "Hf", "Hf", "Hf", "O", "O", "O", "O", "O", "O", "O", "O", "O", "O", "Hf", "Hf", "Hf", "Hf", "Hf", "O", "O", "O", "O", "O", "Ti", "Ti", "Ti", "Ti", "Ti", "Ti", "Ti", "Ti", "N", "N", "N", "N", "N", "N", "N", "N", "Ti", "Ti", "Ti", "Ti", "Ti", "Ti", "Ti", "Ti", "N", "N", "N", "N", "N", "N", "N", "N", "Ti", "Ti", "Ti", "Ti", "Ti", "Ti", "Ti", "Ti", "N", "N", "N", "N", "N", "N", "N", "N", "Ti", "Ti", "Ti", "Ti", "Ti", "Ti", "Ti", "Ti", "N", "N", "N", "N", "N", "N", "N", "N"], "positions_angstrom": [[-1.844, 3.571, 5.5], [-1.844, 7.14, 5.5], [-5.413, 3.571, 5.5], [1.724, 3.571, 5.5], [1.724, 7.14, 5.5], [-3.631, 3.571, 6.44], [-3.631, 7.139, 6.44], [3.506, 7.139, 6.44], [-0.062, 3.571, 6.44], [-0.062, 7.139, 6.44], [-3.628, 5.355, 7.374], [-3.628, 8.924, 7.374], [-0.059, 1.786, 7.374], [-0.059, 5.355, 7.374], [-0.059, 8.924, 7.374], [-1.828, 3.57, 8.092], [-1.828, 7.139, 8.092], [-5.396, 3.57, 8.092], [1.741, 3.57, 8.092], [1.741, 7.139, 8.092], [-1.78, 5.355, 9.068], [-1.78, 8.923, 9.068], [-5.349, 5.355, 9.068], [1.788, 5.355, 9.068], [-1.78, 1.786, 9.068], [-3.569, 5.353, 10.091], [-3.569, 8.922, 10.091], [-0.0, 1.784, 10.091], [-0.0, 5.353, 10.091], [-3.569, 1.784, 10.091], [-1.801, 3.586, 10.719], [-1.789, 7.129, 10.711], [-5.369, 3.566, 10.76], [1.774, 3.559, 10.737], [1.765, 7.121, 10.72], [-3.561, 3.559, 11.666], [-3.559, 7.102, 11.645], [-7.157, 3.562, 11.677], [-0.006, 3.528, 11.66], [0.001, 7.119, 11.665], [-3.864, 5.335, 12.698], [-3.793, 8.884, 12.702], [-0.377, 1.77, 12.608], [-0.166, 5.323, 12.706], [-0.223, 8.918, 12.698], [-2.039, 3.592, 13.427], [-2.012, 7.091, 13.349], [-5.69, 3.576, 13.494], [1.476, 3.503, 13.466], [1.545, 7.112, 13.42], [-1.764, 5.365, 14.302], [-1.956, 8.876, 14.267], [-5.329, 5.329, 14.368], [1.69, 5.311, 14.272], [-1.91, 1.78, 14.258], [-3.488, 5.298, 15.353], [-3.734, 8.576, 15.322], [-0.12, 1.803, 15.157], [-0.041, 5.612, 15.346], [-0.281, 8.958, 15.326], [-1.923, 11.574, 17.89], [-0.966, 8.897, 17.627], [-5.475, 13.352, 17.887], [-4.573, 10.688, 17.872], [-3.694, 8.04, 17.571], [0.71, 12.465, 17.633], [-7.267, 9.752, 17.587], [-2.826, 14.24, 17.871], [-0.13, 10.682, 17.661], [-6.331, 11.556, 17.623], [-3.699, 12.464, 17.764], [-2.78, 9.82, 17.602], [-1.911, 7.112, 17.463], [-4.617, 15.111, 17.611], [-5.48, 8.896, 17.635], [-1.067, 13.372, 17.608], [-1.003, 13.371, 19.846], [-0.132, 10.679, 19.873], [-4.606, 15.165, 19.854], [-3.7, 12.463, 19.925], [-2.795, 9.762, 19.854], [-1.916, 7.111, 19.719], [-6.398, 11.555, 19.855], [-5.484, 8.894, 19.846], [-1.911, 11.572, 19.892], [-1.02, 8.888, 19.798], [-5.487, 13.354, 19.89], [-4.589, 10.674, 19.882], [-3.693, 8.004, 19.782], [0.76, 12.47, 19.803], [-7.272, 9.785, 19.786], [-2.809, 14.253, 19.882], [-1.915, 11.572, 22.028], [-1.022, 8.896, 22.028], [-5.483, 13.357, 22.028], [-4.591, 10.68, 22.028], [-3.699, 8.004, 22.028], [0.762, 12.464, 22.028], [-7.268, 9.788, 22.028], [-2.807, 14.249, 22.028], [-0.13, 10.68, 22.028], [-6.375, 11.572, 22.028], [-3.699, 12.464, 22.028], [-2.807, 9.788, 22.028], [-1.915, 7.112, 22.028], [-4.591, 15.141, 22.028], [-5.483, 8.896, 22.028], [-1.022, 13.357, 22.028], [-1.022, 13.357, 24.141], [-0.13, 10.68, 24.141], [-4.591, 15.141, 24.141], [-3.699, 12.464, 24.141], [-2.807, 9.788, 24.141], [-1.915, 7.112, 24.141], [-6.375, 11.572, 24.141], [-5.483, 8.896, 24.141], [-1.915, 11.572, 24.141], [-1.022, 8.896, 24.141], [-5.483, 13.357, 24.141], [-4.591, 10.68, 24.141], [-3.699, 8.004, 24.141], [0.762, 12.464, 24.141], [-7.268, 9.788, 24.141], [-2.807, 14.249, 24.141]]}, "structure_relaxed_by_DFT": {"cell_angstrom": [[3.569, 7.137, 0.0], [-7.137, 3.569, 0.0], [0.0, 0.0, 29.641]], "elements": ["O", "O", "O", "O", "O", "Hf", "Hf", "Hf", "Hf", "Hf", "O", "O", "O", "O", "O", "O", "O", "O", "O", "O", "Hf", "Hf", "Hf", "Hf", "Hf", "O", "O", "O", "O", "O", "O", "O", "O", "O", "O", "Hf", "Hf", "Hf", "Hf", "Hf", "O", "O", "O", "O", "O", "O", "O", "O", "O", "O", "Hf", "Hf", "Hf", "Hf", "Hf", "O", "O", "O", "O", "O", "Ti", "Ti", "Ti", "Ti", "Ti", "Ti", "Ti", "Ti", "N", "N", "N", "N", "N", "N", "N", "N", "Ti", "Ti", "Ti", "Ti", "Ti", "Ti", "Ti", "Ti", "N", "N", "N", "N", "N", "N", "N", "N", "Ti", "Ti", "Ti", "Ti", "Ti", "Ti", "Ti", "Ti", "N", "N", "N", "N", "N", "N", "N", "N", "Ti", "Ti", "Ti", "Ti", "Ti", "Ti", "Ti", "Ti", "N", "N", "N", "N", "N", "N", "N", "N"], "positions_angstrom": [[-1.844, 3.571, 5.5], [-1.844, 7.14, 5.5], [-5.413, 3.571, 5.5], [1.724, 3.571, 5.5], [1.724, 7.14, 5.5], [-3.631, 3.571, 6.44], [-3.631, 7.139, 6.44], [3.506, 7.139, 6.44], [-0.062, 3.571, 6.44], [-0.062, 7.139, 6.44], [-3.628, 5.355, 7.374], [-3.628, 8.924, 7.374], [-0.059, 1.786, 7.374], [-0.059, 5.355, 7.374], [-0.059, 8.924, 7.374], [-1.828, 3.57, 8.092], [-1.828, 7.139, 8.092], [-5.396, 3.57, 8.092], [1.741, 3.57, 8.092], [1.741, 7.139, 8.092], [-1.78, 5.355, 9.068], [-1.78, 8.923, 9.068], [-5.349, 5.355, 9.068], [1.788, 5.355, 9.068], [-1.78, 1.786, 9.068], [-3.569, 5.353, 10.091], [-3.569, 8.922, 10.091], [0.0, 1.784, 10.091], [0.0, 5.353, 10.091], [-3.569, 1.784, 10.091], [-1.788, 3.609, 10.67], [-1.792, 7.148, 10.699], [-5.362, 3.596, 10.734], [1.782, 3.573, 10.725], [1.761, 7.139, 10.7], [-3.537, 3.691, 11.675], [-3.56, 7.198, 11.702], [-7.161, 3.643, 11.697], [-0.002, 3.609, 11.705], [-0.007, 7.234, 11.704], [-3.687, 5.44, 12.699], [-3.729, 8.973, 12.7], [-0.365, 1.836, 12.564], [-0.065, 5.417, 12.671], [-0.112, 9.043, 12.662], [-1.917, 3.704, 13.308], [-1.86, 7.253, 13.321], [-5.619, 3.707, 13.438], [1.561, 3.56, 13.446], [1.651, 7.183, 13.406], [-1.74, 5.478, 14.237], [-1.937, 9.038, 14.331], [-5.359, 5.35, 14.533], [1.708, 5.361, 14.278], [-1.915, 1.893, 14.205], [-3.38, 5.357, 15.304], [-3.701, 8.565, 15.277], [-0.199, 2.173, 15.114], [-0.022, 5.692, 15.283], [-0.189, 8.956, 15.264], [-1.88, 11.478, 17.523], [-0.898, 8.833, 17.417], [-5.418, 13.286, 17.686], [-4.527, 10.61, 17.673], [-3.643, 7.978, 17.377], [0.756, 12.41, 17.414], [-7.224, 9.688, 17.378], [-2.79, 14.159, 17.63], [-0.075, 10.619, 17.548], [-6.279, 11.486, 17.491], [-3.65, 12.377, 17.672], [-2.737, 9.729, 17.515], [-1.861, 7.057, 17.246], [-4.568, 15.047, 17.461], [-5.439, 8.822, 17.463], [-1.015, 13.31, 17.472], [-0.947, 13.298, 19.625], [-0.088, 10.625, 19.677], [-4.559, 15.113, 19.64], [-3.635, 12.393, 19.74], [-2.735, 9.696, 19.661], [-1.868, 7.047, 19.451], [-6.355, 11.492, 19.655], [-5.432, 8.824, 19.631], [-1.861, 11.51, 19.72], [-0.97, 8.823, 19.686], [-5.434, 13.292, 19.735], [-4.542, 10.609, 19.738], [-3.643, 7.937, 19.664], [0.811, 12.411, 19.684], [-7.223, 9.724, 19.672], [-2.758, 14.187, 19.712], [-1.864, 11.512, 21.906], [-0.972, 8.835, 21.906], [-5.433, 13.296, 21.906], [-4.54, 10.619, 21.906], [-3.648, 7.943, 21.906], [0.812, 12.404, 21.906], [-7.217, 9.727, 21.906], [-2.756, 14.188, 21.906], [-0.08, 10.619, 21.906], [-6.325, 11.512, 21.906], [-3.648, 12.404, 21.906], [-2.756, 9.727, 21.906], [-1.864, 7.051, 21.906], [-4.54, 15.08, 21.906], [-5.433, 8.835, 21.906], [-0.972, 13.296, 21.906], [-0.972, 13.296, 24.019], [-0.08, 10.619, 24.019], [-4.54, 15.08, 24.019], [-3.648, 12.404, 24.019], [-2.756, 9.727, 24.019], [-1.864, 7.051, 24.019], [-6.325, 11.512, 24.019], [-5.433, 8.835, 24.019], [-1.864, 11.512, 24.019], [-0.972, 8.835, 24.019], [-5.433, 13.296, 24.019], [-4.54, 10.619, 24.019], [-3.648, 7.943, 24.019], [0.812, 12.404, 24.019], [-7.217, 9.727, 24.019], [-2.756, 14.188, 24.019]]}, "run_times": ["search of a film's placings with PET-MAD (124 atoms): 91 s on 16 vCPUs (Intel Xeon).", "r²SCAN+rVV10 relaxation of a slab, 5 runs (60 to 124 atoms): 52 to 691 s each on 16 vCPUs (AMD EPYC).", "r²SCAN+rVV10 levels of a slab (124 atoms): 90 s on 16 vCPUs (AMD EPYC)."]}